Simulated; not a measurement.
{"formula": "In(NO3)3", "space_group": "Cc", "property": "Bader charges", "method": {"name": "r²SCAN, with Bader's analysis of the density", "program": "our DFT code", "known_error": "In our tests on over 100 crystals, our DFT code's and VASP's mean charges of an element differed by 0.01 e in the median, and by about 0.3 e at most, in perchlorates, where our DFT code's match a calculation with all the electrons."}, "notes": ["Sites are numbered by element in the order of the structure's list, and are given only where an element's atoms differ by 0.05 e or more.", "A Bader charge is not an oxidation state: in a salt it's usually smaller, and in an alloy it also counts how the atoms share the space.", "Our own script averages the atoms' charges, and gives any maximum of the density on a bond between two like atoms of a non-metal or metalloid to those atoms.", "The remaining notes are on the crystal's structure and ground state.", "The gap in r²SCAN is typically 20 to 30% too narrow, by our tests."], "caution": "The crystal's structure or ground state is in some doubt; see the notes after the results.", "structure": {"cell": {"a": 13.713, "b": 7.641, "c": 8.842, "beta": 122.23}, "sites": [["In", "4a", 0, 0.2292, 0], ["N", "4a", 0.0294, 0.4918, 0.7616], ["N", "4a", 0.2309, 0.162, 0.1845], ["N", "4a", 0.4321, 0.4388, 0.6996], ["O", "4a", 0.0424, 0.3321, 0.8116], ["O", "4a", 0.0559, 0.3864, 0.3635], ["O", "4a", 0.1615, 0.0593, 0.0649], ["O", "4a", 0.1908, 0.2958, 0.2156], ["O", "4a", 0.3361, 0.1312, 0.2678], ["O", "4a", 0.3648, 0.3312, 0.5858], ["O", "4a", 0.4074, 0.5103, 0.8023], ["O", "4a", 0.4879, 0.0118, 0.5952], ["O", "4a", 0.5246, 0.4723, 0.7075]], "relaxed_in": "r²SCAN", "starting_structure": "a calculated one from the Alexandria database"}, "values": {"mean_charges_e": {"In": 2.09, "N": 0.91, "O": -0.53}, "charges_of_unlike_sites_e": {"O1": -0.6, "O2": -0.43, "O3": -0.52, "O4": -0.54, "O5": -0.56, "O6": -0.5, "O7": -0.56, "O8": -0.57, "O9": -0.53}, "mean_basin_volumes_Å3": {"In": 11.3, "N": 5.7, "O": 14.5}}, "ground_state": {"method": "r²SCAN", "program": "our DFT code", "energy_above_hull_meV_per_atom": 0, "magnetic_order": "none"}, "notes_on_the_results": {"notes": ["The basins leave out 19% of the cell, where the density is under 0.001 electrons per bohr³.", "The remaining notes are on the crystal's structure and ground state.", "The crystal's relaxation moved far from the starting structure."]}, "run_times": {"this_property": ["Our DFT code, r²SCAN single point with Bader charges (26 atoms, 120 k-points): 18 s on 16 vCPUs (AMD EPYC)."]}}